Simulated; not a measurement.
{"formula": "C12H11CuIN3S2", "space_group": "P-1", "property": "electric field gradients and quadrupole couplings", "method": {"name": "r²SCAN+rVV10", "program": "dft", "known_error": "In our tests on 74 crystals, 83 quadrupole couplings of various elements lay typically 10% from the measured ones, and within 25% four times in five, though small ones can be far off."}, "notes": ["The gradients are for atoms at rest. Vzz is the tensor's principal value of largest size. A coupling is the size of eQVzz/h, for the isotope's tabulated quadrupole moment Q (Stone, IAEA, INDC(NDS)-0833, 2021). A site's number counts its element's sites in the structure's order.", "Spin–orbit coupling is left out, which can move the gradients at and beside I. In our tests it moved some heavy elements' by next to nothing, and Bi's in Bi₂Se₃ by over half.", "Our tests had no ²H, and no ¹⁴N in a molecule. Where water or a CH₃, NH₃ or NH₄ group turns, a measured coupling is an average, and can be far smaller.", "The remaining notes are on the crystal's structure and ground state.", "r²SCAN binds monovalent Cu in halides too weakly against divalent Cu and the metal, by 0.3 to 0.5 eV for each Cu atom in our tests against measurement. So it makes the real CuCl, CuBr and CuI unstable, and halides with less Cu too stable.", "r²SCAN+rVV10 puts Cu's and Ag's filled d levels too high, so such a compound's gap is typically 0.6 to 1.1 eV too narrow, and can close."], "caution": "Some of these results are doubtful; see the notes after them.", "structure": {"cell": {"a": 8.606, "b": 8.742, "c": 10.524, "alpha": 94.1, "beta": 97.37, "gamma": 106.29}, "sites": [["Cu", "2i", 0.0424, 0.4697, 0.1122], ["C", "2i", 0.0953, 0.8436, 0.7954], ["C", "2i", 0.1129, 0.6286, 0.6655], ["C", "2i", 0.1405, 0.9468, 0.7041], ["C", "2i", 0.157, 0.7221, 0.568], ["C", "2i", 0.1696, 0.8854, 0.587], ["C", "2i", 0.3232, 0.7287, 0.2587], ["C", "2i", 0.3542, 0.4767, 0.2617], ["C", "2i", 0.4342, 0.3007, 0.6214], ["C", "2i", 0.4404, 0.7624, 0.9801], ["C", "2i", 0.4725, 0.7978, 0.3366], ["C", "2i", 0.5031, 0.1801, 0.136], ["C", "2i", 0.4949, 0.4654, 0.6603], ["N", "2i", 0.0798, 0.686, 0.7777], ["N", "2i", 0.2629, 0.5709, 0.221], ["N", "2i", 0.4568, 0.1346, 0.2286], ["H", "2i", 0.0681, 0.8876, 0.8866], ["H", "2i", 0.1024, 0.5014, 0.6549], ["H", "2i", 0.1488, 0.0723, 0.7241], ["H", "2i", 0.1807, 0.6684, 0.4791], ["H", "2i", 0.2476, 0.8025, 0.2241], ["H", "2i", 0.3034, 0.3494, 0.2305], ["H", "2i", 0.3451, 0.647, 0.9569], ["H", "2i", 0.4282, 0.5486, 0.6309], ["H", "2i", 0.3887, 0.8479, 0.0272], ["H", "2i", 0.457, 0.2523, 0.9541], ["H", "2i", 0.4873, 0.0737, 0.6378], ["S", "2i", 0.2225, -0.0001, 0.4591], ["S", "2i", 0.2392, 0.2287, 0.5253], ["I", "2i", 0.1047, 0.3075, 0.9143]], "relaxed_in": "r²SCAN+rVV10", "starting_structure": "a measured one from the Crystallography Open Database"}, "values": {"sites": {"Cu": {"Vzz_1e21_V_per_m2": -4.36, "asymmetry": 0.66, "Vzz_axis": "at 35° to its shortest bond (to N)", "isotope": "63Cu", "quadrupole_coupling_size_MHz": 23.2, "highest_NQR_line_MHz": 12.4}, "C1": {"Vzz_1e21_V_per_m2": 3.03, "asymmetry": 0.81}, "C2": {"Vzz_1e21_V_per_m2": 2.71, "asymmetry": 0.78}, "C3": {"Vzz_1e21_V_per_m2": 2.68, "asymmetry": 0.31}, "C4": {"Vzz_1e21_V_per_m2": 2.22, "asymmetry": 0.22}, "C5": {"Vzz_1e21_V_per_m2": -2.85, "asymmetry": 0.63}, "C6": {"Vzz_1e21_V_per_m2": 3.02, "asymmetry": 0.79}, "C7": {"Vzz_1e21_V_per_m2": 3.0, "asymmetry": 0.79}, "C8": {"Vzz_1e21_V_per_m2": -2.92, "asymmetry": 0.59}, "C9": {"Vzz_1e21_V_per_m2": 2.06, "asymmetry": 0.2}, "C10": {"Vzz_1e21_V_per_m2": 2.69, "asymmetry": 0.33}, "C11": {"Vzz_1e21_V_per_m2": -3.95, "asymmetry": 0.02}, "C12": {"Vzz_1e21_V_per_m2": 2.39, "asymmetry": 0.23}, "N1": {"Vzz_1e21_V_per_m2": -6.97, "asymmetry": 0.16, "isotope": "14N", "quadrupole_coupling_size_MHz": 3.45, "highest_NQR_line_MHz": 2.72}, "N2": {"Vzz_1e21_V_per_m2": -6.92, "asymmetry": 0.18, "isotope": "14N", "quadrupole_coupling_size_MHz": 3.42, "highest_NQR_line_MHz": 2.72}, "N3": {"Vzz_1e21_V_per_m2": -7.85, "asymmetry": 0.01, "isotope": "14N", "quadrupole_coupling_size_MHz": 3.88, "highest_NQR_line_MHz": 2.92}, "H1": {"Vzz_1e21_V_per_m2": 2.73, "asymmetry": 0.07, "isotope": "2H", "quadrupole_coupling_size_MHz": 0.189, "highest_NQR_line_MHz": 0.145}, "H2": {"Vzz_1e21_V_per_m2": 2.76, "asymmetry": 0.07, "isotope": "2H", "quadrupole_coupling_size_MHz": 0.191, "highest_NQR_line_MHz": 0.147}, "H3": {"Vzz_1e21_V_per_m2": 2.79, "asymmetry": 0.07, "isotope": "2H", "quadrupole_coupling_size_MHz": 0.193, "highest_NQR_line_MHz": 0.148}, "H4": {"Vzz_1e21_V_per_m2": 2.85, "asymmetry": 0.08, "isotope": "2H", "quadrupole_coupling_size_MHz": 0.197, "highest_NQR_line_MHz": 0.152}, "H5": {"Vzz_1e21_V_per_m2": 2.73, "asymmetry": 0.05, "isotope": "2H", "quadrupole_coupling_size_MHz": 0.188, "highest_NQR_line_MHz": 0.144}, "H6": {"Vzz_1e21_V_per_m2": 2.78, "asymmetry": 0.07, "isotope": "2H", "quadrupole_coupling_size_MHz": 0.192, "highest_NQR_line_MHz": 0.148}, "H7": {"Vzz_1e21_V_per_m2": 2.63, "asymmetry": 0.04, "isotope": "2H", "quadrupole_coupling_size_MHz": 0.182, "highest_NQR_line_MHz": 0.139}, "H8": {"Vzz_1e21_V_per_m2": 2.85, "asymmetry": 0.07, "isotope": "2H", "quadrupole_coupling_size_MHz": 0.197, "highest_NQR_line_MHz": 0.151}, "H9": {"Vzz_1e21_V_per_m2": 2.77, "asymmetry": 0.05, "isotope": "2H", "quadrupole_coupling_size_MHz": 0.191, "highest_NQR_line_MHz": 0.146}, "H10": {"Vzz_1e21_V_per_m2": 2.7, "asymmetry": 0.04, "isotope": "2H", "quadrupole_coupling_size_MHz": 0.187, "highest_NQR_line_MHz": 0.142}, "H11": {"Vzz_1e21_V_per_m2": 2.83, "asymmetry": 0.07, "isotope": "2H", "quadrupole_coupling_size_MHz": 0.196, "highest_NQR_line_MHz": 0.15}, "S1": {"Vzz_1e21_V_per_m2": -25.1, "asymmetry": 0.81, "isotope": "33S", "quadrupole_coupling_size_MHz": 42.1, "highest_NQR_line_MHz": 23.3}, "S2": {"Vzz_1e21_V_per_m2": -25.0, "asymmetry": 0.8, "isotope": "33S", "quadrupole_coupling_size_MHz": 41.9, "highest_NQR_line_MHz": 23.1}, "I": {"Vzz_1e21_V_per_m2": 30.4, "asymmetry": 0.37, "isotope": "127I", "quadrupole_coupling_size_MHz": 505, "highest_NQR_line_MHz": 148}}}, "ground_state": {"method": "r²SCAN+rVV10", "program": "dft", "energy_above_hull_meV_per_atom": 252, "magnetic_order": "none"}, "notes_on_the_results": {"notes": ["By Löwdin's projections, Cu's d orbitals hold 9.79 electrons, and dxy + dx²−y² − (dxz + dyz)/2 − dz² is +0.02, with z along the axis of Vzz. These counts move charge from anions to cations, so they compare only between sites with like neighbours, and to about 0.03 electron. A positive imbalance makes Vzz more positive, but uneven p orbitals, which aren't counted, often outweigh it.", "Where the asymmetry is near 1, Vzz's sign and axis say little.", "The remaining notes are on the crystal's structure and ground state.", "Its volume ends 5% smaller than in the measured structure from which it began. The calculation leaves out thermal and zero-point expansion."]}, "run_times": {"this_property": ["r²SCAN+rVV10 single point with electric field gradients (60 atoms, 64 k-points): 50 s on 16 vCPUs (AMD EPYC).", "r²SCAN+rVV10 single point (60 atoms, 64 k-points): 61 s on 16 vCPUs (AMD EPYC).", "Together these used 30 vCPU-minutes."]}}